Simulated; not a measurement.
{"formula": "Ba2MgPd3Sn4", "space_group": "P-4m2", "property": "optical response and colour of a metal", "method": {"name": "r²SCAN", "program": "dft", "known_error": "In our tests on 21 metals, its reflectance near 633 nm missed the measured one by 4 percentage points in the median, but by 19 to 28 in copper, TiN and AuAl₂, and in an earlier test by 38 in VN."}, "notes": ["The spectrum is that of independent particles, without local fields or spin–orbit coupling. The free electrons' damping isn't calculated, but taken as 0.1 eV. The transitions between bands are smeared by 0.1 eV, and their lifetimes, which would smooth peaks and dips, are left out.", "A reflectance is a flat surface's at normal incidence, and the colour is that of its mirror reflection in daylight. They and ε are means over polarisations. The film is free-standing and has that mean ε, and the sunlight is AM1.5G. The sphere is far smaller than the wavelength, and a value for a range is a mean over photon energy. The dip is the lowest clear local minimum from 390 to 750 nm, and its place is only rough.", "The lowest plasmon is taken as the first energy at which ε₁ rises through zero with an ε₂ under 2, or under 5 if that zero is sharp. The strongest peak of energy loss can lie far higher. Over 8 eV ε₁ often grazes zero, so the plasmon can be many eV wide, and another zero could have counted. Its energy hasn't been tested against measurement."], "structure": {"cell": {"a": 4.74, "c": 11.294}, "sites": [["Ba", "2g", 0, 0.5, 0.252], ["Mg", "1a", 0, 0, 0], ["Pd", "1b", 0.5, 0.5, 0], ["Pd", "2g", 0, 0.5, 0.6207], ["Sn", "1c", 0.5, 0.5, 0.5], ["Sn", "1d", 0, 0, 0.5], ["Sn", "2g", 0, 0.5, 0.8637]], "relaxed_in": "r²SCAN", "starting_structure": "a calculated one from the Alexandria database"}, "values": {"unscreened_plasma_energy_of_free_electrons_eV": 4.29, "least_unscreened_plasma_energy_over_polarisations_eV": 3.18, "polarisation_of_plasmon_and_onset": "across c", "lowest_plasmon_eV": 11.45, "interband_onset_eV": null, "reflectance_percent": {"450 nm": 28, "550 nm": 54, "633 nm": 61, "650 nm": 61}, "permittivity_at_633_nm": {"ε1": -7.1, "ε2": 10}, "dip_in_reflectance": {"wavelength_nm": 450, "reflectance_percent": 28}, "interband_ε2": {"0.5 eV": 54, "0.75 eV": 35, "1 eV": 29, "1.25 eV": 20, "1.5 eV": 16, "2 eV": 9.3, "3 eV": 7.3, "5 eV": 5.8}, "plasmonic_quality_−ε1/ε2_at_633_nm": 0.71, "colour_CIELAB": {"L*": 78, "a*": 0, "b*": 27, "C*": 27}, "sunlight_absorbed_by_an_opaque_piece_percent": 40, "daylight_through_a_10_nm_film_percent": 48, "width_of_hyperbolic_range_eV": 0.0, "absorption_of_a_small_sphere_in_water_um2_per_um3": {"400 to 700 nm": 30, "700 to 1350 nm": 6.5}, "mean_interband_ε2_from_800_to_2500_nm": 29}, "ground_state": {"method": "r²SCAN", "program": "dft", "energy_above_hull_meV_per_atom": 60, "magnetic_order": "none"}, "notes_on_the_results": {"notes": ["The free electrons' plasma energy is 4.29 eV (4.7 across c and 3.2 along c). The plasmon is given for light polarised across c, where the crystal conducts best. That polarisation's ε₁ first rises through zero at 2.68 eV, but with an ε₂ of 5.8 that is too damped to count as a plasmon. The lowest zero that is sharp, or has little loss, is the plasmon at 11.45 eV.", "Up to 8 eV, the mean ε₂ of the transitions between bands has a local peak of 8.8 at 3.9 eV. For light polarised across c, the ε₂ of the transitions between bands is already over 1 at 0.3 eV, the lowest energy that is looked at, so no onset is given. A clear window, in which it stays under 1 just above the plasmon, is looked for only where the plasmon lies under 5 eV.", "At 633 nm, depending on the polarisation, it reflects 58% across c and 67% along c, a contrast of 8 points by the unrounded values.", "Between 0.5 and 5 eV, a small sphere of it in water absorbs with its most prominent peak at 2.42 eV, where its cross-section for each volume is 45 μm² per μm³ and ε is −2.1 + 3.8i for the polarisation that absorbs most. By 5 eV that cross-section has risen further, to 76. The sphere's plasmon needs ε₁ near −3.5 and a small ε₂.", "From 3.93 eV to 4.04 eV, ε₁ is negative for one polarisation and positive for another, and that is the widest of several such stretches. But to count as hyperbolic it has to be larger in size than ε₂ in both, and no such range is 0.05 eV wide. Within that stretch it comes nearest at 3.99 eV, where ε is −0.27 + 8.2i across c and 0.40 + 9.8i along c."]}, "run_times": {"this_property": ["r²SCAN single point with independent-particle optics (10 atoms, 256 k-points, 128-point k-mesh for the optics, 169 bands, k·p interpolation between the k-points): 2.3 min on 4 vCPUs (AMD EPYC)."]}}